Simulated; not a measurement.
{"formula": "CaMn2O4", "space_group": "Pbcm", "property": "sound speeds, the Debye temperature, and rough estimates of the thermal conductivity", "method": {"name": "Christoffel's equation for sound, starting from the crystal as relaxed in BLYP", "program": "dft", "run_in": "BLYP", "by_quantity": ["Debye temperature, longitudinal speed of sound, transverse speed of sound: BLYP, from the elastic constants"], "in_general": "The elastic constants, from strained cells in the ground state's own method, give the speeds and the Debye temperature. Cahill's model gives the conductivity of a glass, and Slack's formula a rough one for the crystal, with no scattering calculated and the anharmonicity guessed from Poisson's ratio. In our test on 51 measured crystals, with r²SCAN's elastic constants, Slack's was typically off by a factor of 2.6, either way. The ground state's own program gives the stresses. Our own scripts fit the elastic constants to them, and apply the published formulas."}, "structure": {"cell": {"a": 3.321, "b": 10.29, "c": 9.758}, "sites": [["Ca", "4d", 0.1239, 0.1493, 0.25], ["Mn", "8e", 0.3522, 0.6167, 0.5672], ["O", "4c", 0.0199, 0.25, 0], ["O", "4d", 0.3588, 0.8166, 0.25], ["O", "8e", 0.3551, 0.5373, 0.1089]], "relaxed_in": "BLYP", "starting_structure": "a measured one from the Crystallography Open Database"}, "values": {"longitudinal_sound_speed_of_a_polycrystal_in_km/s": 5.02, "shear_sound_speed_of_a_polycrystal_in_km/s": 3.25, "Debye_mean_of_the_sound_speeds_in_km/s": 3.36, "highest_sound_speed_in_any_direction_in_km/s": 7.86, "lowest_sound_speed_in_any_direction_in_km/s": 2.06, "acoustic_impedance_of_a_polycrystal_in_MRayl": 21.4, "Debye_temperature_from_the_elastic_constants_in_K": 438, "least_lattice_thermal_conductivity_at_300_K_by_Cahill's_model_in_W/(m_K)": 1.08, "lattice_thermal_conductivity_at_300_K_by_Slack's_formula_in_W/(m_K)": 6.1}, "notes_on_the_results": {"notes": ["Sound, from the elastic constants by the DFT code's BLYP: in a polycrystal 5.02 km/s lengthwise and 3.25 in shear, from a bulk modulus of 47.3 GPa, a shear modulus of 45.0 GPa and a density of 4.26 g/cm³. Its acoustic impedance is 21.4 MRayl.", "The three waves' speeds in km/s are 4.39, 3.08 and 2.06 along a; 4.61, 4.27 and 2.06 along b; 7.86, 4.27 and 3.08 along c. Over all directions they range from 2.06 to 7.86.", "Debye temperature: 438 K, from a mean speed of 3.36 km/s, which is over the single crystal's directions and weights the slowest waves most.", "Cahill's model gives 1.08 W/(m K) at 300 K for the conductivity that its lattice would have as a glass, which is roughly the least that it could have.", "Slack's formula gives 6.1 W/(m K) at 300 K, for 28 atoms in the primitive cell and a Grüneisen parameter of 1.08, which is only guessed from Poisson's ratio, 0.14. No scattering of phonons was calculated."]}, "run_times": {"this_calculation": ["BLYP relaxation in a fixed cell for the elastic constants, 7 runs (56 atoms, 45 k-points, spin-polarised): from 42 s (3 steps) to 2.1 min (5 steps) on 16 vCPUs, summing to 9.8 min."]}}